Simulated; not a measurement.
{"formula": "Na3POS3", "space_group": "Cmc2_1", "property": "large polarons", "method": {"name": "r²SCAN, by Fröhlich's model and Feynman's solution of it, from the band masses, the Born charges and the vibrations at Γ", "program": "dft", "known_error": "In our tests on six simple semiconductors and halides, the electrons' coupling lay within 20% of the value that follows from measurements in five (listed by Devreese, arXiv:cond-mat/0004497) and was half of it in CuCl (whose measured phonon we took from memory), and holes, edges of d or f bands and compounds of Pb, Bi or Po weren't tested."}, "notes": ["Masses are in electron masses, at the polar phonons' energy from each band edge, and α is the Fröhlich coupling. The model leaves out short-range forces, which can trap a carrier whatever its α.", "Here k is in the reciprocal vectors of the cell that is given.", "The remaining notes are on the crystal's structure and ground state.", "The gap in r²SCAN is typically 20 to 30% too narrow, by our tests."], "caution": "Some of these results are doubtful; see the notes after them.", "values": {"electron_frohlich_coupling": 2.98, "electron_polaron_binding_meV": 100, "electron_polaron_mass_m_e": 1.2, "hole_frohlich_coupling": null, "hole_polaron_binding_meV": null, "hole_polaron_mass_m_e": null, "mean_longitudinal_polar_phonon_meV": 32}, "structure": {"cell": {"a": 9.51, "b": 11.568, "c": 5.89}, "sites": [["Na", "4a", 0, 0.1293, 0], ["Na", "8b", 0.202, 0.3825, 0.0459], ["P", "4a", 0, 0.2942, 0.4355], ["O", "4a", 0, 0.3033, 0.1765], ["S", "4a", 0, 0.1199, 0.5208], ["S", "8b", 0.1792, 0.3674, 0.5626]], "relaxed_in": "r²SCAN", "starting_structure": "a measured one from the Crystallography Open Database"}, "ground_state": {"method": "r²SCAN", "program": "dft", "energy_above_hull_meV_per_atom": 0, "magnetic_order": "none"}, "notes_on_the_results": {"notes": ["ε∞ is 3.30 and ε₀ is 7.79, and 1/ε∞ − 1/ε₀, as a mean over directions, is 0.174. The longitudinal polar modes that screen most lie between 16 and 76 meV. One mean stands for them only roughly.", "Electrons, at Γ: the conductivity mass is 0.58, and α uses ⟨√m⟩² = 0.64. Summed over the polar modes, α is 2.98, and with a mean phonon of 32 meV the length √(ħ/2mω) is 13.7 Å. The polaron is bound by 99.7 meV, and its mass is 1.2. With the band's anisotropy, the coupling is taken to add to the polaron's mass as α = 3.36 would in a round band. By direction and band, the masses run from about 0.42 to 1.8 or more, so one mass stands for them only roughly.", "Holes, at Γ: the conductivity mass is 2.6, and α uses ⟨√m⟩² = 3.3. Summed over the polar modes, α is 6.83, and with a mean phonon of 32 meV the length √(ħ/2mω) is 6.0 Å. The polaron is bound by 251 meV, and its mass is 120. With the band's anisotropy, the coupling is taken to add to the polaron's mass as α = 8.58 would in a round band. By direction and band, the masses run from about 1.2 to 15 or more, so one mass stands for them only roughly. The polaron's binding and mass are unsure, since so strongly coupled a carrier may well trap itself and hop, which a large polaron's model doesn't describe. None of these numbers for the holes counts as a value, since in r²SCAN another valley at a point near k = (0, 0.76, 0), or a flat stretch of the band, lies within 0.05 eV of their edge, and the model leaves that out."]}, "run_times": {"this_property": ["r²SCAN DFPT Γ-point phonons, permittivity and Born charges with their ground state (16 atoms, 32 k-points, further k-points of its own for the field's response): 33 s on 16 vCPUs (AMD EPYC).", "r²SCAN single point with band energies (16 atoms, 32 k-points, bands at 56 k-points): 5 s on 16 vCPUs (AMD EPYC).", "r²SCAN single point with band energies, 3 runs (16 atoms, 32 k-points): from 29 s to 35 s (both of those: bands at 10 k-points) on 4 vCPUs (Intel Xeon), summing to 95 s.", "Together these used 16 vCPU-minutes."]}}